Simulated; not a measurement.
{"formula": "Pb3ZrTi2O9", "space_group": "Pmm2", "property": "band gap under pressure", "method": {"name": "r²SCAN, from cells of slightly less and more volume with the shape and atoms relaxed, at 0 K", "program": "dft", "known_error": "In our tests of r²SCAN on nine mostly stiff crystals without moments, the gap's dE/d ln V was on average 1.0 eV from the measured one and its dE/dP 7 meV per GPa, though a soft crystal's error per GPa can be many times that."}, "notes": ["The slopes leave out spin–orbit coupling, which can change them.", "The remaining notes are on the crystal's structure and ground state.", "The gap in r²SCAN is typically 20 to 30% too narrow, by our tests."], "caution": "Some of these results are doubtful; see the notes after them.", "values": {"gap_slope_with_pressure_meV_per_GPa": -17.1, "gap_slope_with_log_volume_eV": 1.21, "least_direct_gap_slope_with_log_volume_eV": 0.78, "hydrostatic_bulk_modulus_GPa": 71.1}, "structure": {"cell": {"a": 3.965, "b": 11.792, "c": 4.367}, "sites": [["Pb", "1a", 0, 0, 0], ["Pb", "2g", 0, 0.3251, 0.0011], ["Zr", "1d", 0.5, 0.5, 0.5586], ["Ti", "2h", 0.5, 0.1622, 0.5511], ["O", "1b", 0, 0.5, 0.6613], ["O", "1c", 0.5, 0, 0.6529], ["O", "1d", 0.5, 0.5, 0.1114], ["O", "2g", 0, 0.1625, 0.6438], ["O", "2h", 0.5, 0.163, 0.1517], ["O", "2h", 0.5, 0.3231, 0.6486]], "relaxed_in": "r²SCAN", "starting_structure": "a calculated one from the Materials Project"}, "ground_state": {"method": "r²SCAN", "program": "dft", "energy_above_hull_meV_per_atom": 23, "band_gap_eV": 2.46, "band_gap_with_spin_orbit_eV": 2.44, "magnetic_order": "none"}, "notes_on_the_results": {"notes": ["With 2% less and more volume (steps of 0.02 in ln V), and the shape and atoms relaxed, the pressure changes by +1.68 and −1.17 GPa, which is a bulk modulus of 71.1 GPa. Each 1% of volume changes a by −0.04%, b by −0.03% and c by 1.07%.", "The r²SCAN gap changes by −23 meV when squeezed and by +26 meV when stretched, so dE/d ln V is 1.21 eV and dE/dP is −17.1 meV per GPa.", "The least direct gap changes by −15 meV when squeezed and by +16 meV when stretched, so its dE/d ln V is 0.78 eV and its dE/dP is −11.0 meV per GPa.", "A slope of under 1 eV in the volume is within the method's error, so even its sign is unsure."]}, "run_times": {"this_property": ["r²SCAN relaxation in a fixed cell, 5 runs (15 atoms, 196 k-points): from 74 s (5 steps) to 1.8 min (6 steps) on 4 vCPUs (Intel Xeon 6975P-C), summing to 7.3 min.", "r²SCAN relaxation in a fixed cell, 3 runs (15 atoms, 196 k-points): from 17 s (5 steps) to 27 s (7 steps) on 16 vCPUs (AMD EPYC), summing to 63 s.", "r²SCAN single point with band energies, 3 runs (15 atoms, 50 k-points, bands at 49 k-points): 22 to 50 s each on 4 vCPUs, summing to 94 s.", "Together these used 52 vCPU-minutes."]}}